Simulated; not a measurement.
{"formula": "GaMoO4F", "space_group": "P4/nmm", "property": "lattice thermal conductivity", "of": {"temperature_K": 300}, "method": {"name": "harmonic phonons by finite displacements in r²SCAN", "program": "Our DFT code for the forces and phonopy 4.13 for the interpolation, with our own scripts for the force constants and sums", "known_error": "In our tests of r²SCAN, 11 of 136 crystals with a measured structure had an imaginary mode, and in 7 crystals whose lowest mode was at 20i to 73i cm⁻¹, VASP's lay within 9 cm⁻¹ of it."}, "notes": ["The remaining notes are on the crystal's structure and ground state.", "In a wide-gap oxide of Ti, V, Nb, Ta, Mo or W, the gap in r²SCAN is typically 0 to 15% below the measured edge of absorption, by our tests."], "caution": "Some of these results are doubtful; see the notes after them.", "values": {"conductivity_W_per_m_K": null}, "structure": {"origin_choice": 2, "cell": {"a": 6.774, "c": 3.977}, "sites": [["Ga", "2c", 0.25, 0.25, 0.2578], ["Mo", "2a", 0.75, 0.25, 0], ["O", "8i", 0.25, 0.5345, 0.2478], ["F", "2c", 0.25, 0.25, 0.7467]], "relaxed_in": "r²SCAN", "starting_structure": "a calculated one from the Open Quantum Materials Database"}, "ground_state": {"method": "r²SCAN", "program": "our DFT code", "energy_above_hull_meV_per_atom": 19, "magnetic_order": "none"}, "notes_on_the_results": {"notes": ["No conductivity was calculated, since the Boltzmann equation needs every phonon to be real.", "There are imaginary modes at 2 of the 7 wavevectors that were calculated. The lowest calculated mode is 81i cm⁻¹ at Γ. It has 100% of its kinetic energy on O, and moves the atoms mostly perpendicular to c. O moves furthest. So the crystal would distort at 0 K, unless zero-point motion prevents it. Heat can make such a structure stable, which harmonic phonons can't show."]}, "run_times": {"this_property": ["Our DFT code, r²SCAN single point (14 atoms, 128 k-points): 10 s on 4 vCPUs (AMD EPYC).", "Our DFT code, r²SCAN single point, 47 runs: from 8 s (14 atoms, 128 k-points) to 38 s (56 atoms, 32 k-points) on 16 vCPUs (AMD EPYC), summing to 15 min.", "Our DFT code, r²SCAN DFPT permittivity and Born charges with their ground state (14 atoms, 48 k-points, further k-points of its own for the field's response): 8 s on 16 vCPUs (AMD EPYC).", "phonopy, phonon spectrum and thermal properties from given force constants (14 atoms): 3 s on 4 vCPUs (AMD EPYC).", "phonopy, phonon density of states from given force constants (14 atoms): 2 s on 4 vCPUs (AMD EPYC).", "Together these used 4.0 vCPU-hours."]}}